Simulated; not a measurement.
{"formula": "MnGe6Se8", "space_group": "R-3", "property": "electric field gradients and quadrupole couplings", "method": {"name": "r²SCAN+rVV10", "program": "dft", "known_error": "In our tests on 74 crystals, none a known magnet or with a U, 83 quadrupole couplings lay typically 10% from the measured ones, but small ones can be far off, and in four salts with nearly degenerate d orbitals Fe's Mössbauer splittings were mostly 1.6 to 3 times too large."}, "notes": ["The gradients are for atoms at rest. Vzz is the tensor's principal value of largest size. A coupling is the size of eQVzz/h, for the isotope's tabulated quadrupole moment Q (Stone, IAEA, INDC(NDS)-0833, 2021). A site's number counts its element's sites in the structure's order.", "The gradients are those of the magnetic state, whose order, uneven filling of the orbitals or slight distortion can give a site a gradient or an asymmetry that the structure's symmetry forbids. Where it makes a site's atoms differ, the largest is given. An NQR line leaves out the hyperfine field of that order, which would split it.", "The remaining notes are on the crystal's structure and ground state.", "r²SCAN+rVV10 can choose the wrong magnetic order, or give one to a crystal that really has none."], "caution": "The crystal's structure or ground state is in some doubt; see the notes after the results.", "values": {"sites": {"Mn": {"Vzz_1e21_V_per_m2": 0.38, "asymmetry": 0.0, "Vzz_axis": "along c", "isotope": "55Mn", "quadrupole_coupling_size_MHz": 3.04, "highest_NQR_line_MHz": 0.912}, "Ge": {"Vzz_1e21_V_per_m2": -6.63, "asymmetry": 0.17, "isotope": "73Ge", "quadrupole_coupling_size_MHz": 31.4, "highest_NQR_line_MHz": 5.23}, "Se1": {"Vzz_1e21_V_per_m2": -9.52, "asymmetry": 0.0}, "Se2": {"Vzz_1e21_V_per_m2": -5.34, "asymmetry": 0.76}}}, "structure": {"cell": {"a": 9.077, "c": 15.545}, "sites": [["Mn", "3a", 0, 0, 0], ["Ge", "18f", 0.0018, 0.2446, 0.366], ["Se", "6c", 0, 0, 0.2862], ["Se", "18f", 0.03, 0.7823, 0.0904]], "relaxed_in": "r²SCAN+rVV10", "starting_structure": "a calculated one from the Alexandria database"}, "ground_state": {"method": "r²SCAN+rVV10", "program": "dft", "energy_above_hull_meV_per_atom": 110, "magnetic_order": "ferromagnetic"}, "notes_on_the_results": {"notes": ["By Löwdin's projections, Mn's d orbitals hold 5.40 electrons, and dxy + dx²−y² − (dxz + dyz)/2 − dz² is +0.01, with z along the axis of Vzz. These counts move charge from anions to cations, so they compare only between sites with like neighbours, and to about 0.03 electron. A positive imbalance makes Vzz more positive, but uneven p orbitals, which aren't counted, often outweigh it.", "The remaining notes are on the crystal's structure and ground state.", "Calculated moments can open a gap as narrow as this crystal's in one that is really a metal, as r²SCAN's do in TaSe₂, though a real gap may also be wider."]}, "run_times": {"this_property": ["r²SCAN+rVV10 single point with electric field gradients (15 atoms, 128 k-points, spin-polarised): 45 s on 16 vCPUs (AMD EPYC).", "r²SCAN+rVV10 single point (15 atoms, 128 k-points, spin-polarised): 56 s on 16 vCPUs (AMD EPYC).", "Together these used 27 vCPU-minutes."]}}